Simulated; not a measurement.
{"formula": "BaPbSiS4", "space_group": "P2_1/m", "property": "Bader charges", "method": {"name": "r²SCAN+rVV10, with Bader's analysis of the density", "program": "our DFT code", "known_error": "In our tests on over 100 crystals, our DFT code's and VASP's mean charges of an element differed by 0.01 e in the median, and by about 0.3 e at most, in perchlorates, where our DFT code's match a calculation with all the electrons."}, "notes": ["Sites are numbered by element in the order of the structure's list, and are given only where an element's atoms differ by 0.05 e or more.", "A Bader charge is not an oxidation state: in a salt it's usually smaller, and in an alloy it also counts how the atoms share the space.", "Our own script averages the atoms' charges, and gives any maximum of the density on a bond between two like atoms of a non-metal or metalloid to those atoms.", "The values leave out spin–orbit coupling.", "The remaining notes are on the crystal's structure and ground state.", "The gap in r²SCAN+rVV10 is typically 20 to 30% too narrow, by our tests.", "With spin–orbit coupling a gap in r²SCAN+rVV10 is usually too narrow, so it needn't be nearer the real one than the gap without."], "values": {"mean_charges_e": {"Ba": 1.53, "Pb": 1.15, "Si": 2.71, "S": -1.35}, "charges_of_unlike_sites_e": {"S1": -1.32, "S2": -1.39, "S3": -1.34}, "mean_basin_volumes_Å3": {"Ba": 26.9, "Pb": 23.8, "Si": 5.4, "S": 30.4}}, "structure": {"cell": {"a": 6.553, "b": 6.673, "c": 8.6, "beta": 109.19}, "sites": [["Ba", "2e", 0.2086, 0.25, 0.4233], ["Pb", "2e", 0.274, 0.25, 0.9614], ["Si", "2e", 0.7069, 0.25, 0.7989], ["S", "2e", 0.889, 0.25, 0.054], ["S", "2e", 0.9105, 0.25, 0.6497], ["S", "4f", 0.4996, 0.4982, 0.258]], "relaxed_in": "r²SCAN+rVV10", "starting_structure": "a calculated one from the Alexandria database"}, "ground_state": {"method": "r²SCAN+rVV10", "program": "our DFT code", "energy_above_hull_meV_per_atom": 0, "magnetic_order": "none"}, "run_times": {"this_property": ["Our DFT code, r²SCAN+rVV10 single point with Bader charges (14 atoms, 120 k-points): 15 s on 16 vCPUs (Intel Xeon)."]}}